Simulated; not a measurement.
{"formula": "LaScIrO6", "space_group": "P-31c", "property": "orbital make-up of the electronic states", "method": {"name": "r²SCAN, with Löwdin's projections of the states", "program": "our DFT code", "known_error": "In our tests on 61 crystals, our DFT code and VASP agreed within 0.05 eV on a centre and 1 point on a share nine times in ten, but another choice of orbitals often changes a share by 10 to 60% of itself, and typically moves a centre by 0.1 eV, or by 0.3 for an early metal's d and 0.7 for a metal's p."}, "notes": ["Our DFT code projects the states on free atoms' orbitals, made orthogonal by Löwdin's method, and our own script averages over energy, so counts and shares are approximate.", "A shell's centre is the mean energy of the middle 80% of its filled states, over all its element's atoms, and its marks are the means around their 10% and 90% points. Its count includes its share of the bonds, so a formally empty shell has one too.", "What a shell has below the lowest energy that is counted, as in the 2s bands of N, O and F, is left out, so its count can be short.", "Energies are from the valence-band top, and states are counted down to −12 eV. A shell may have gaps between its marks, so its centre is a mean and needn't be a level. Weight in a distant band can pull a mark far out, and the centre too.", "The shares of the highest filled and the lowest empty state are means over any states that are degenerate with them. Those within 0.3 eV can differ, since a flatter band nearby can outweigh that state.", "The rest of the states lies in shells that aren't named, such as most elements' outer s, or in no orbital, as between the atoms. Most metals' empty p shells aren't projected on, so their neighbours' counts and shares take in part of that weight.", "The d shells of La and Sc are wide enough to take in part of the neighbours' states, so their weight in the filled states can be too high.", "The f shell of La is empty in the free atom, so its count is mixed in from other states, and its weight in the filled states depends much on the projection.", "These states are calculated without spin–orbit coupling, which would split Ir 5d.", "The remaining notes are on the crystal's structure and ground state.", "With spin–orbit coupling a gap in r²SCAN is usually too narrow, so it needn't be nearer the real one than the gap without.", "The magnetic orders were compared without spin–orbit coupling, which is strong on Ir, and can change which is lowest.", "r²SCAN can choose the wrong magnetic order, or give one to a crystal that really has none."], "caution": "The crystal's structure or ground state is in some doubt; see the notes after the results.", "structure": {"cell": {"a": 5.294, "c": 10.319}, "sites": [["La", "2b", 0, 0, 0], ["Sc", "2c", "1/3", "2/3", 0.25], ["Ir", "2d", "2/3", "1/3", 0.25], ["O", "12i", 0.0238, 0.3765, 0.6442]], "relaxed_in": "r²SCAN", "starting_structure": "a calculated one from the Alexandria database"}, "values": {"filled_shells": {"La 5d": {"electrons_per_atom": 1.0, "centre_eV": -3.3, "lower_mark_eV": -6.1, "upper_mark_eV": -1.1}, "La 4f": {"electrons_per_atom": 0.2, "centre_eV": -2.2, "lower_mark_eV": -4.8, "upper_mark_eV": -0.6}, "Sc 3d": {"electrons_per_atom": 1.2, "centre_eV": -3.2, "lower_mark_eV": -5.8, "upper_mark_eV": -1.3}, "Ir 5d": {"electrons_per_atom": 6.0, "centre_eV": -5.09, "lower_mark_eV": -6.4, "upper_mark_eV": -0.4}, "O 2p": {"electrons_per_atom": 4.8, "centre_eV": -2.79, "lower_mark_eV": -5.8, "upper_mark_eV": -1.0}}, "shares_within_0.3_eV_of_the_valence_band_top_percent": {"O 2p": 60, "Ir 5d": 34, "La 5d": 1, "Sc 3d": 1, "La 4f": 1, "the rest": 2}, "shares_within_0.3_eV_of_the_conduction_band_bottom_percent": {"Ir 5d": 50, "O 2p": 41, "La 5d": 3, "Sc 3d": 2, "La 4f": 1, "the rest": 3}, "shares_of_the_highest_filled_state_percent": {"O 2p": 65, "Ir 5d": 30, "La 4f": 1, "La 5d": 1, "Sc 3d": 1, "the rest": 2}, "shares_of_the_lowest_empty_state_percent": {"Ir 5d": 50, "O 2p": 39, "La 5d": 5, "Sc 3d": 2, "La 4f": 1, "the rest": 2}}, "ground_state": {"method": "r²SCAN", "program": "our DFT code", "energy_above_hull_meV_per_atom": 20, "magnetic_order": "antiferromagnetic", "kind_of_order_is_decided_in_this_method": false}, "notes_on_the_results": {"notes": ["The remaining notes are on the crystal's structure and ground state.", "The magnetic order is undecided, since the states that were compared may fill their orbitals differently.", "The ground state's band edges weren't searched for again with spin–orbit coupling, so its gap with that may be too wide.", "Without a U, the gap in r²SCAN of a compound with moments on an open d shell can be several times too narrow."]}, "run_times": {"this_property": ["Our DFT code, r²SCAN single point with density of states (36 atoms, 72 k-points, 396-point k-mesh for the density of states, spin-polarised): 2.4 min on 16 vCPUs (AMD EPYC)."]}}